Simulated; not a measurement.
{"formula": "TaCo4Zn", "space_group": "F-43m", "property": "plasma frequency and Fermi velocity", "method": {"name": "r²SCAN", "program": "The DFT code and BoltzTraP2 26.3.1", "known_error": "In our tests on 28 metals, its plasma frequencies missed the measured ones by 13% in the median and were mostly too high, most of all in the magnets Fe and FeSn, at 1.7 and 2.6 times the measured."}, "notes": ["BoltzTraP2 interpolated the bands from 256 irreducible k-points. The sums over the Fermi surface are at 300 K, without spin–orbit coupling. The plasma frequency is Drude's, unscreened. All electrons are taken to have one mean free path λ, which isn't calculated. Correlations that make electrons heavier are left out.", "These are the figures of the magnetic order that is given, and can change much with that order.", "The remaining notes are on the crystal's structure and ground state.", "r²SCAN puts the magnetic metals Cr, Fe and Co too low in energy beside many of their compounds, so one that has been made can seem unstable, most of all where that element is among its competing phases.", "r²SCAN can give a metal moments that are too large, or that the real one lacks, and can choose the wrong order."], "structure": {"cell": {"a": 6.65}, "sites": [["Ta", "4a", 0, 0, 0], ["Co", "16e", 0.6254, 0.6254, 0.6254], ["Zn", "4c", 0.25, 0.25, 0.25]], "relaxed_in": "r²SCAN", "starting_structure": "a calculated one from the Alexandria database"}, "values": {"plasma_frequency_eV": 3.35, "rms_fermi_velocity_1e5_m_per_s": 2.26, "resistivity_times_mean_free_path_1e-16_ohm_m2": 11.0, "spin_polarisation_of_current_percent": 2}, "ground_state": {"method": "r²SCAN", "program": "dft", "energy_above_hull_meV_per_atom": 105, "magnetic_order": "ferromagnetic"}, "notes_on_the_results": {"notes": ["The mean plasma frequency is 2.39 eV for the majority spin and 2.35 eV for the minority spin, which add in squares. In these sums the two spins have 0.21 and 0.82 states per eV and atom, with root-mean-square velocities of 3.59 and 1.78 × 10⁵ m/s. With one relaxation time, the current's spin polarisation is 2%, in favour of the majority spin."]}, "run_times": {"this_property": ["r²SCAN single point with band energies, 2 runs (6 atoms, 12×12×12 k-mesh, spin-polarised): 20 s (bands at 45 k-points) and 27 s (bands at 104 k-points) on 4 vCPUs (AMD EPYC).", "r²SCAN single point with band energies, 3 runs (6 atoms, 12×12×12 k-mesh, spin-polarised): from 17 s (bands at 256 k-points) to 21 s (bands at 320 k-points) on 16 vCPUs (AMD EPYC), summing to 59 s.", "BoltzTraP2, band interpolation and Boltzmann transport, 3 runs (6 atoms, 12 bands): from 6 s (45 irreducible k-points) to 8 s (104 irreducible k-points) on 4 vCPUs (AMD EPYC), summing to 21 s.", "Together these used 20 vCPU-minutes."]}}